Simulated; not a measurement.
{"formula": "Pd3Si", "space_group": "Pnma", "property": "relaxed structure and ground state", "method": {"name": "PBE", "program": "dft", "in_general": "The crystal is relaxed with density functional theory in a plane-wave PAW code, using PBE, a GGA functional, with spin. DFT starts from a learned potential's guess (PET-MAD or PET-OMat) where that lies near the starting structure, and from the starting structure too where the guess goes far. A few collinear magnetic orders are tried wherever a moment survives, and the relaxation keeps the starting symmetry unless such an order lowers it. All this is at 0 K, for perfectly ordered crystals, without zero-point energy, spin–orbit coupling, a Hubbard U or long-range dispersion forces."}, "values": {"volume_Å3_per_atom": 14.85, "density_g_per_cm3": 9.71, "formation_energy_eV_per_atom": -0.607, "band_gap_eV": 0.0, "magnetic_order": "none"}, "structure": {"cell": {"a": 5.873, "b": 7.619, "c": 5.312}, "sites": [["Pd", "4c", 0.0065, 0.25, 0.0991], ["Pd", "8d", 0.1785, 0.0524, 0.6759], ["Si", "4c", 0.393, 0.25, 0.9673]], "relaxed_in": "PBE", "starting_structure": "a calculated one from the Materials Project", "before_relaxation": {"space_group": "Pnma", "cell": {"a": 5.823, "b": 7.556, "c": 5.292}, "sites": [["Pd", "4c", 0.0054, 0.25, 0.0965], ["Pd", "8d", 0.1783, 0.0521, 0.6769], ["Si", "4c", 0.394, 0.25, 0.9701]]}}, "notes_on_the_results": {"notes": ["Relaxed Pd₃Si: space group Pnma, 16 atoms in the primitive cell, 14.85 Å³ per atom, 9.71 g/cm³", "Neighbours: Pd1 has 2 Si at 2.38 and 2.40 Å (123° apart) and 8 Pd at 2.81 to 2.98 Å. Pd2 has 3 Si (1 at 2.38, 1 at 2.50 and 1 at 2.59 Å) and 10 Pd at 2.81 to 3.04 Å. Si has 8 Pd at 2.38 to 2.59 Å. The shortest Si–Si distance is 3.74 Å.", "DFT ends in this structure both from the starting structure and from a learned potential's guess.", "Formation energy: −0.607 eV per atom, from fcc Pd (space group Fm-3m) and Si (space group Fd-3m).", "Magnetism: no moments. No lower state came from starting with parallel spins.", "Band gap (PBE): none, so it is a metal. Its electrons could fill whole bands, but these overlap the next by at least 0.71 eV. The density of states at the Fermi level, averaged over about 0.1 eV, is 0.22 per eV per atom."]}, "run_times": {"this_calculation": ["PBE single point, 6 runs (16 atoms): from 9 s (144 k-points, light settings) to 25 s (54 k-points, spin-polarised) on 4 vCPUs (AMD EPYC), summing to 2.0 min.", "PBE relaxation, 2 runs (16 atoms): 8 s (160 k-points, 4 steps) and 13 s (180 k-points, 8 steps) on 16 vCPUs (AMD EPYC).", "PBE relaxation (16 atoms, 72 k-points, 4 steps): 22 s on 4 vCPUs (AMD EPYC).", "PBE single point with band energies, 2 runs (16 atoms, 200 k-points): 16 s (bands at 180 k-points) and 38 s (bands at 558 k-points) on 16 vCPUs.", "PBE single point with band energies, 2 runs (16 atoms, 200 k-points): 13 s (bands at 10 k-points) and 15 s (bands at 17 k-points) on 4 vCPUs (AMD EPYC).", "Together these used 31 vCPU-minutes."]}}